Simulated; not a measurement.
{"formula": "InO", "space_group": "I4/mmm", "property": "lattice thermal conductivity", "of": {"temperature_K": 600}, "method": {"name": "the phonons' Boltzmann equation with three-phonon, four-phonon and isotope scattering, and wave-like tunnelling between branches, on forces from r²SCAN", "program": "The DFT code, phono3py 4.13 and FourPhonon 1.3, with our own scripts for the force constants", "known_error": "In our test of r²SCAN near 300 K on 7 crystals with such strongly damped phonons, it was typically a factor of 1.4 from the measured value, and mostly too low."}, "notes": ["The conductivity is a mean over directions, for the perfect lattice as it is at 0 K, whether or not that survives to this temperature.", "The force constants were fitted to the forces in 96 randomly displaced supercells, with Born charges found by perturbation theory with r²SCAN.", "The strongest bonds set the cubic forces' share, which says little of a loosely held atom.", "The carriers' medians are weighted by the heat that each mode carries, and that of the free path needn't be the product of the other two. These medians follow whichever modes still carry the heat, so more scattering can raise them.", "Branches are counted from the lowest at each wavevector.", "The phonons' mesh has 4,046 wavevectors, and a listed mode's share of the heat is that of all its equivalent wavevectors together. The modes nearest Γ also stand for the longer waves that the mesh misses, so their shares, and those of the lowest frequencies, depend on the mesh.", "Tunnelling between branches is in the conductivity, and is left out of the shares of the heat and of the medians.", "The grains' walls are taken to scatter every phonon. The values by axis within one grain have the bulk crystal's tunnelling.", "Wavevectors q are in the reciprocal axes of the conventional cell.", "The remaining notes are on the crystal's structure and ground state.", "The gap of an oxide of Zn, Cd, In or tetravalent Sn in r²SCAN is often half the real one."], "caution": "Some of these results are doubtful; see the notes after them.", "values": {"conductivity_W_per_m_K": 10, "conductivity_by_axis_W_per_m_K": {"a": 11, "b": 11, "c": 9.0}, "isotopically_pure_conductivity_W_per_m_K": 10, "conductivity_in_100_nm_grains_W_per_m_K": 6.6, "conductivity_by_axis_within_one_100_nm_grain_W_per_m_K": {"a": 7.5, "b": 7.5, "c": 4.9}, "frequency_below_which_heat_is_carried_in_100_nm_grains_cm-1": {"50%": 68, "90%": 357}, "percent_of_heat_by_the_lowest_three_branches_in_100_nm_grains": 77, "lattice_thermal_diffusivity_mm2_per_s": 4.8, "isochoric_heat_capacity_MJ_per_m3_K": 2.17, "heat_carriers": {"median_free_path_nm": 48, "median_speed_km_per_s": 2.7, "median_lifetime_ps": 17, "percent_of_heat_capacity_that_carries_half_the_heat": 1.9}, "frequency_below_which_heat_is_carried_cm-1": {"50%": 53, "90%": 181}, "percent_of_heat_by_frequency_cm-1": {"0 to 50": 47, "50 to 100": 34, "100 to 150": 6, "150 to 200": 3, "200 to 250": 1, "250 to 300": 0, "300 to 350": 2, "350 to 400": 3, "over 400": 4}, "percent_of_heat_by_branch": {"1": 34, "2": 35, "3": 17, "4": 4, "5": 1, "6": 1, "7 to 12": 8}, "modes_that_carry_the_most_heat": [{"branch": 1, "at": "q = (1/17, 0, 0)", "equivalent_wavevectors": 4, "frequency_cm-1": 10, "speed_km_per_s": 1.9, "lifetime_ps": 570, "percent_of_heat": 2.3}, {"branch": 2, "at": "q = (1/17, 0, 1/7)", "equivalent_wavevectors": 8, "frequency_cm-1": 21, "speed_km_per_s": 3.3, "lifetime_ps": 110, "percent_of_heat": 2.1}, {"branch": 3, "at": "q = (1/17, 0, 1/7)", "equivalent_wavevectors": 8, "frequency_cm-1": 33, "speed_km_per_s": 4.7, "lifetime_ps": 51, "percent_of_heat": 2.1}, {"branch": 2, "at": "q = (1/17, 1/17, 1/7)", "equivalent_wavevectors": 8, "frequency_cm-1": 26, "speed_km_per_s": 3.4, "lifetime_ps": 95, "percent_of_heat": 1.8}, {"branch": 3, "at": "q = (0, 0, 1/7)", "equivalent_wavevectors": 2, "frequency_cm-1": 27, "speed_km_per_s": 5.4, "lifetime_ps": 120, "percent_of_heat": 1.8}, {"branch": 2, "at": "q = (1/17, 0, 0)", "equivalent_wavevectors": 4, "frequency_cm-1": 18, "speed_km_per_s": 3.6, "lifetime_ps": 130, "percent_of_heat": 1.8}, {"branch": 1, "at": "q = (2/17, 1/17, 1/7)", "equivalent_wavevectors": 16, "frequency_cm-1": 23, "speed_km_per_s": 3.3, "lifetime_ps": 46, "percent_of_heat": 1.4}, {"branch": 2, "at": "q = (2/17, 1/17, 1/7)", "equivalent_wavevectors": 16, "frequency_cm-1": 32, "speed_km_per_s": 3.3, "lifetime_ps": 45, "percent_of_heat": 1.3}], "heat_capacity_weighted_anharmonic_linewidth_percent_of_frequency": 4.2, "cubic_forces_at_classical_thermal_displacements_percent_of_harmonic": 25, "four_phonon_percent_of_heat_carrying_phonons_scattering": 12, "tunnelling_percent_of_conductivity": 3}, "structure": {"cell": {"a": 3.914, "c": 9.507}, "sites": [["In", "4e", 0, 0, 0.1458], ["O", "4d", 0, 0.5, 0.25]], "relaxed_in": "r²SCAN", "starting_structure": "a calculated one from the Alexandria database"}, "ground_state": {"method": "r²SCAN", "program": "dft", "energy_above_hull_meV_per_atom": 0, "magnetic_order": "none"}, "notes_on_the_results": {"notes": ["The conductivity would be 14% higher without four-phonon scattering, and 4% lower in the relaxation-time approximation.", "Our own correction for the longest sound waves, which phono3py's mesh samples poorly, gives 7% of the conductivity.", "Tunnelling isn't calculated again for the mean values without four-phonon scattering, with one isotope of each element and in grains, but is held at 0.28 W/(m K).", "By the fitted force constants, the lowest optical mode at Γ is 136 cm⁻¹, moving the atoms mostly perpendicular to c, with 99% of its kinetic energy on In; and the lowest mode of the waves that double the cell, at the zone-boundary point q = (0, 0, 1), is 46 cm⁻¹, moving the atoms mostly perpendicular to c, with 89% of its kinetic energy on In and 11% on O.", "At 600 K its phonons are strongly damped. Heat then also shifts their frequencies, which is left out, and can change the value by a third or more.", "A separate calculation of its harmonic spectrum, by frozen waves, found no imaginary mode at its own wavevectors."]}, "run_times": {"this_property": ["Drawing of randomly displaced supercells: 3 s on 4 vCPUs (AMD EPYC).", "r²SCAN single point, 84 runs: from 8 s (16 atoms, 18 k-points) to 28 s (32 atoms, 15 k-points) on 4 vCPUs (AMD EPYC), summing to 22 min.", "r²SCAN single point, 16 runs (32 atoms): from 9 s to 15 s (both of those: 18 k-points) on 16 vCPUs (AMD EPYC), summing to 3.2 min.", "r²SCAN DFPT permittivity and Born charges with their ground state (4 atoms, 288 k-points, further k-points of its own for the field's response): 25 s on 4 vCPUs (AMD EPYC).", "phono3py and FourPhonon, phonon Boltzmann transport with three-phonon scattering and randomly sampled four-phonon processes, after a fit of force constants to given forces (4 atoms, 4,046 three-phonon q-points): 3.0 min on 16 vCPUs (AMD EPYC).", "Together these used 3.1 vCPU-hours."]}}